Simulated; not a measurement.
{"formula": "SrAgAsO4", "space_group": "Cmcm", "property": "point defect", "of": {"defect": "Sr on Ag's site"}, "method": {"name": "r²SCAN supercell at one k-point, searched from several starting structures in PBEsol, corrected for its size, and set against HSE06's band edges", "program": "VASP 6.6.1, with our DFT code for the band edges and the permittivity, and pydefect 0.10.1 for the correction"}, "notes": ["Charges from +1 to −1 were calculated, in a supercell of 84 atoms whose images lie 9.7 Å apart. There, at one mean-value k-point, away from Γ, VASP relaxed eleven defect structures with PBEsol, and then, with r²SCAN, the best at each charge that the defect held. A relaxation stops, often at its first step in the second functional, once it is predicted to gain under 4 meV more in the first or 8 meV in the second, and that gain is counted. One that runs out of steps may have up to 50 meV left. The size correction (after Kumagai and Oba) uses a static permittivity of 7.4 to 13.7 by axis.", "The remaining notes are on the crystal's structure and ground state.", "r²SCAN puts Cu's and Ag's filled d levels too high, so such a compound's gap is typically 0.8 to 1.5 eV too narrow, and can close."], "caution": "Some of these results are doubtful; see the notes after them.", "values": {"host_band_gap_eV": 3.12, "stable_charges": [1, 0], "transition_levels": [{"charges": "+1/0", "above_valence_band_eV": 3.07, "below_conduction_band_eV": 0.06, "kind": "shallow donor"}], "formation_energy_with_fermi_level_at_valence_band_top_eV": {"+1": -0.7, "0": 2.37, "-1": 5.88}, "formation_energy_with_fermi_level_in_mid_gap_eV": 0.86, "growth_for_these_energies": {"chemical_potentials_from_elements_at_0_K_eV": {"Sr": -6.88, "Ag": 0.0}, "in_equilibrium_with": ["the phases into which the crystal would decompose, in its place", "elemental Ag", "solid Sr₃(AsO₄)₂ from the Materials Project", "solid Ag₃AsO₄ (structure by analogy)", "solid SrAs₂O₆ from the Materials Project"]}}, "structure": {"cell": {"a": 6.1, "b": 9.677, "c": 7.206}, "sites": [["Ag", "4c", 0, 0.3146, 0.25], ["Sr", "4a", 0, 0, 0], ["As", "4c", 0, 0.647, 0.25], ["O", "8f", 0, 0.2521, 0.5593], ["O", "8g", 0.2231, 0.541, 0.25]], "relaxed_in": "r²SCAN", "starting_structure": "a calculated one, made by putting other elements into a structure from the Materials Project or the Crystallography Open Database and relaxing it with the learned potential PET-OMat"}, "ground_state": {"method": "r²SCAN", "program": "our DFT code", "energy_above_hull_meV_per_atom": 37, "magnetic_order": "none"}, "notes_on_the_results": {"notes": ["Aligned by the mean electrostatic potential, HSE06's valence-band top lies 0.83 eV below r²SCAN's, and its conduction-band bottom 0.41 eV above r²SCAN's, whose gap is 1.88 eV with the supercell's settings. Unless it is said below, a deep level stays put while those edges move, so its depth changes by that edge's shift.", "The level (+1/0) is shallow: no deeper state of its electron was found by a search that began in PBEsol, and a hydrogen-like model with a calculated band mass of 0.38 free-electron masses binds it by roughly 0.055 eV. No negative state was found to be stable in the gap (though the crossing (+1/−1) lies only 0.17 eV inside the conduction band).", "At a charge of +1, it has 6 O at 2.44 to 2.75 Å, where Ag had 4 O at 2.31 to 2.58 Å.", "At a charge of −1 it or the atoms near it can rearrange, but the best such structure that was found misses being stable by 0.39 eV where it comes nearest: it has 7 O at 2.42 to 2.92 Å, where Ag had 4 O at 2.31 to 2.58 Å, and lies 0.3 Å off the site, and 2 O atoms have moved 0.8 Å off their sites.", "By these energies the crystal can't form from O₂ at 1000 K and 1 bar (−1.10 eV for O), so, of the growths that its competing phases allow, the one that needs the least of that gas is taken, whether or not it is the best. These energies put the crystal 37 meV per atom above its competing phases of other formulas, so it is taken as level with them, which narrows the chemical potentials' range or fixes them.", "At a charge of −1 the extra electrons spread widely from each of the search's usual starting structures that settled in PBEsol, whose conduction band lies too low. So four distorted starting structures were relaxed again at a k-point where that band lies 0.55 eV higher. The lowest structure that kept those electrons localised was relaxed in r²SCAN at the usual k-point, and kept them there too.", "With the Fermi level less than 0.70 eV above the valence-band top its energy is below zero, so it would form until it had pushed the Fermi level back.", "Only the nearest neighbours are listed, so longer bonds may be left out. HSE06 often makes so wide a gap too narrow, by a few tenths of an eV or, in the widest, by over 2 eV, so levels may lie further from one edge or both than is given, and one just inside the true gap may be missed. The edges' error also passes into the formation energies of charged states, and of those with a shallow or localised carrier."], "on_the_method": {"known_error": "This sort of defect wasn't checked systematically, but donors' levels deeper than 0.1 eV were 0.4 eV from measured ones on average, and anion vacancies' 0.6 eV; formation energies were 0.5 eV off for Schottky and Frenkel pairs, nearly all in halides, and a like calculation of neutral oxygen vacancies was 0.8 eV off."}}, "run_times": {"this_property": ["Our DFT code, r²SCAN single point (14 atoms, 48 k-points): 7 s on 4 vCPUs (Intel Xeon).", "Our DFT code, HSE06 single point with band energies (14 atoms, 48 k-points, bands at 3 k-points): 52 s on 16 vCPUs (AMD EPYC).", "Our DFT code, r²SCAN single point with band energies (14 atoms, 90 k-points, bands at 4 k-points): 12 s on 4 vCPUs (Intel Xeon).", "Our DFT code, r²SCAN DFPT Γ-point phonons, permittivity and Born charges with their ground state (14 atoms, 72 k-points, further k-points of its own for the field's response): 6.0 min on 4 vCPUs (AMD EPYC 7R43).", "pydefect, finite-size charge corrections, 11 runs: 2 to 3 s each on 4 vCPUs, summing to 31 s.", "Its runs, timed or not, include those on the perfect crystal, and any on an element, but not those behind its hull of competing phases."]}}